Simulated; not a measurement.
{"formula": "Au5Si2Bi2", "space_group": "P-1", "property": "Bader charges", "method": {"name": "r²SCAN, with Bader's analysis of the density", "program": "our DFT code", "known_error": "In our tests on over 100 crystals, our DFT code's and VASP's mean charges of an element differed by 0.01 e in the median, and by about 0.3 e at most, in perchlorates, where our DFT code's match a calculation with all the electrons."}, "notes": ["Sites are numbered by element in the order of the structure's list, and are given only where an element's atoms differ by 0.05 e or more.", "A Bader charge is not an oxidation state: in a salt it's usually smaller, and in an alloy it also counts how the atoms share the space.", "Our own script averages the atoms' charges, and gives any maximum of the density on a bond between two like atoms of a non-metal or metalloid to those atoms.", "Electrons between the atoms, as in an electride, count as an atom's unless the density has a maximum there.", "The values leave out spin–orbit coupling."], "caution": "The crystal's structure or ground state is in some doubt; see the notes after the results.", "structure": {"cell": {"a": 3.486, "b": 7.405, "c": 8.476, "alpha": 113.85, "beta": 100.89, "gamma": 90.99}, "sites": [["Au", "1a", 0, 0, 0], ["Au", "2i", 0.0646, 0.699, 0.1188], ["Au", "2i", 0.24, 0.7821, 0.481], ["Si", "2i", 0.1591, 0.0515, 0.3125], ["Bi", "2i", 0.4044, 0.5737, 0.7727]], "relaxed_in": "r²SCAN", "starting_structure": "a calculated one from the Alexandria database"}, "values": {"mean_charges_e": {"Au": -0.66, "Si": 1.07, "Bi": 0.58}, "charges_of_unlike_sites_e": {"Au1": -0.55, "Au2": -0.52, "Au3": -0.86}, "mean_basin_volumes_Å3": {"Au": 23.7, "Si": 13.1, "Bi": 25.4}}, "ground_state": {"method": "r²SCAN", "program": "our DFT code", "energy_above_hull_meV_per_atom": 92, "magnetic_order": "none"}, "notes_on_the_results": {"notes": ["The remaining notes are on the crystal's structure and ground state.", "Started from a learned potential's guess instead, DFT relaxes the crystal into another form, with space group P-1 and 22.38 Å³ per atom, which is 17 meV per atom lower, and which the energy above the hull doesn't count."]}, "run_times": {"this_property": ["Our DFT code, r²SCAN single point with Bader charges (9 atoms, 504 k-points): 21 s on 16 vCPUs (AMD EPYC)."]}}